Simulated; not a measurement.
{"material": "rutile TiO₂ with 2 Sr for Ti and 2 O vacancies in 8 formula units, in the lowest arrangement found, stress-free", "wanted": "its permittivity, soft modes and gap, as a capacitor's dielectric", "series": ["rutile TiO₂ with 2 M for Ti and 2 O vacancies in 8 formula units, in the lowest arrangement found, stress-free: M changes", "rutile TiO₂ with n times 1 Sr for Ti and 1 O vacancy, in the lowest arrangement found, stress-free: the share changes"], "method": "Plane-wave PAW DFT in VASP 6.6.1 (a patched build, r10), at 0 K and without spin, in a neutral periodic cell, Ti₆Sr₂O₁₄. It has a cutoff of 600 eV, mostly the GW potentials, a correction for Pulay stress, and 16 k-points, moved a quarter of a step off Γ. The learned potential PET-MAD relaxed all 96 distinct arrangements of the added and missing atoms. It then searched for distortions from 222 shaken starts, and PBEsol relaxed its lowest 3 minima and went on from the lowest. The arrangements had two searches, of which the second and longer favoured symmetric ones, and replaced the first only if PBEsol put it 3 meV per formula unit lower. As the cell repeats, its added Sr atoms form endless sheets of sites under 4.7 Å apart. Each functional relaxed the atoms and the lattice itself, and went on downhill wherever a vibration at Γ was unstable, alone or with a strain, whose stiffness was taken from the learned potential. So only distortions with this cell's period were tried. Force constants are by central differences: along all 63 directions in PBEsol, and along the soft and polar ones (23 in r²SCAN+rVV10 and 31 in the LDA) in the others, with PBEsol's between the rest. Optical permittivities and Born charges are by perturbation theory, which VASP doesn't have for meta-GGAs. So each permittivity that is labelled r²SCAN+rVV10 has that functional's structure and forces, but PBEsol's optical part and Born charges on that structure. For fields of 1 MV/cm, the atoms are relaxed at fixed strain under the field's forces on their zero-field Born charges, with the symmetry that the field leaves. Gaps are on a finer mesh through Γ. A hybrid's is for the r²SCAN+rVV10 structure, as PBEsol's gap there plus the hybrid's change from it on a coarse mesh. The dielectric-dependent hybrid is PBE0 with its share of exact exchange set to 1 over PBEsol's mean optical permittivity there.", "definitions": "Permittivities are relative and at fixed strain, for one domain with classical ions at 0 K, and have no part from moving walls, hopping defects or carriers. a, b and c are the conventional axes of the ideal rutile structure, as this cell deforms them. Where it shears them, values along a, b and c are along the three perpendicular directions that lie nearest to them. A mean is a third of the trace. A numerical range is for every force constant being 0.1 eV/Å² stiffer or softer, and a permittivity is given as over a value where a direction that carries a dipole is too flat to resolve. The permittivity between two fields is the change in electric displacement over the change in field, each applied to the relaxed cell. An axis's soft mode is the lowest transverse vibration that gives at least a tenth of the ions' permittivity along it, or else the one that gives most. Where several give about a tenth, a slight change in the forces can change which that is. A negative frequency is an imaginary one. A polar distortion is one that allows a polarisation which the ions on their ideal sites wouldn't, and may be only a dopant's off-centring. Shifts are from the nearest ideal sites, less the anions' mean shift. Their polarisation has no part from the electrons, and includes that of the atoms that move around a dopant or vacancy, which isn't ferroelectricity. Space groups hold within 0.012 Å, and coordinations are Hoppe's effective ones. A cell's framework is the bonds of the cations on Ti's sites, up to 1.3 times each one's mean length. The cell counts as its phase while it keeps most of the ideal framework's bonds, gains few others, and keeps roughly its shape, so it may be tilted, distorted, or rebuilt around a dopant.", "known_errors": ["Against measurements, where the first method is judged by marks that were set beforehand. In these checks alone, a cell with any polar distortion counts as having a 1/ε of 0, since none of the measured crystals is ferroelectric.", "1/ε of rutile, anatase, SnO₂ and GeO₂ at room temperature, in r²SCAN+rVV10, PBEsol and the LDA: 7 values are off by a mean 27%, 31% and 21%, or with signs −23%, −31% and −19% (mark 20%). That misses.", "1/ε of rutile, titanates and BaZrO₃ under 50 K, in r²SCAN+rVV10, PBEsol and the LDA: 6 values are off by a mean 32%, 49% and 31%, or with signs −27%, −49% and −2.7% (mark 20%). That misses.", "1/ε between undoped oxides or their axes, in r²SCAN+rVV10, PBEsol and the LDA: 20 changes are off by 23%, 24% and 26% of their mean size (mark 50%); the sign is right in 20, 20 and 20 of 20 (mark 80%). That passes. Scored again afterwards, with each polar cell's own permittivity: 20 changes are off by 24%, 26% and 26% of their mean size; the sign is right in 20, 19 and 20 of 20.", "1/ε with doping or alloying, in rutile, perovskites and MgO, where Al in rutile has only a sign, in r²SCAN+rVV10, PBEsol and the LDA: 7 changes are off by 132%, 122% and 136% of their mean size (mark 50%); the sign is right in 8, 5 and 7 of 10 (mark 80%). That misses. Scored again afterwards, with each polar cell's own permittivity: 7 changes are off by 62%, 72% and 63% of their mean size; the sign is right in 8, 6 and 7 of 10.", "SrTiO₃'s permittivity between ±1 MV/cm at room temperature, from a fit that is probably extrapolated, and which of two directions in rutile a field lowers more, in r²SCAN+rVV10, PBEsol and the LDA: 1 value is off by 39%, 54% and 17%, or with signs 39%, 54% and 17% (mark 30%); the sign is right in 1, 1 and 1 of 1 (mark 100%). That misses.", "Undoped oxides' soft modes at room temperature, in r²SCAN+rVV10, PBEsol and the LDA: 11 values are off by a mean 17%, 27% and 15%, or with signs −14%, −27% and −9% (mark 15%). That misses.", "Undoped oxides' lattice constants at room temperature, in r²SCAN+rVV10, PBEsol and the LDA: 12 values are off by a mean 0.2%, 0.3% and 1.2%, or with signs −0.2%, −0.3% and −1.2% (mark 0.5%). That passes.", "Undoped oxides' optical permittivity, which for the first method is PBEsol's on its structure, in r²SCAN+rVV10, PBEsol and the LDA: 7 values are off by a mean 15%, 16% and 15%, or with signs 15%, 16% and 15% (mark 10%). That misses.", "Undoped oxides' gaps, mostly optical ones, in HSE06, the dielectric-dependent hybrid, r²SCAN+rVV10, PBEsol and the LDA: 18 values are off by a mean 8%, 6%, 29%, 42% and 40%, or with signs −2.6%, 3.0%, −29%, −42% and −40% (mark 10%); 11 changes are off by 38%, 20%, 38%, 48% and 43% of their mean size (mark 50%); the sign is right in 10, 11, 10, 9 and 10 of 11 (mark 80%). That passes.", "Undoped rutile TiO₂ is much too soft here. Its permittivity in r²SCAN+rVV10 is about 270 along a and 440 along c, against a measured 90 and 167 at room temperature, and 115 and 251 at 4 K (Samara and Peercy). So it probably turns polar too readily with strain or dopants. In PBEsol even the stress-free crystal distorts, by its vibration at (½, ½, ¼), which the real one doesn't.", "A ferroelectric cell's permittivity is that of one frozen domain. So a dopant or strain that makes it more polar can lower it here, and yet raise it at room temperature, by bringing the Curie point nearer. No such permittivity has a check against measurements.", "A finer k-mesh moved a soft mode's force constant by up to 0.1 eV/Å² in rutile, anatase and SrTiO₃, which is about 3% of a permittivity of 100, and 30% of one of 1,000. Equivalent axes can differ by as much. Four cases were repeated whole on finer meshes, which moved their gaps by under 1%.", "In the first 63 repeats in Quantum ESPRESSO, with other potentials, PBEsol's 1/ε differed by a median 3%. Soft crystals differed more: KTaO₃'s permittivity was about 330 here and 2,500 there, and BaO's 109 and 75.", "A doped cell is one arrangement, and not an average over them. So the arrangement, and the cell's shape, can decide the sign of a change, and of a trend with the share.", "The learned potential slightly favours polar forms. Of the first 135 cells that were searched again from another seed, two ended lower, by 1 and 4 meV per formula unit. "], "doubts": ["Some of these results are doubtful; see the notes after them."], "static_permittivity_along_a_b_c": {"r²SCAN+rVV10": [21.4, 21.6, 24.6], "PBEsol": [18.7, 18.4, 23.7], "LDA": [20.6, 19.2, 23.2]}, "mean_static_permittivity": {"r²SCAN+rVV10": 22.5, "PBEsol": 20.3, "LDA": 21.0}, "principal_static_permittivities": {"r²SCAN+rVV10": [12.0, 24.9, 30.7], "PBEsol": [11.7, 21.2, 28.0], "LDA": [11.7, 23.8, 27.3]}, "optical_permittivity_along_a_b_c": {"PBEsol on the r²SCAN+rVV10 structure": [4.93, 4.59, 5.06], "PBEsol": [4.76, 4.54, 4.96], "LDA": [5.05, 4.7, 5.21]}, "along c (the most polarisable axis in PBEsol)": {"static_permittivity's_numerical_range": {"r²SCAN+rVV10": [24.2, 25.1], "PBEsol": [23.4, 24.2], "LDA": [22.9, 23.5]}, "permittivity_between_fields_of_±1_MV_per_cm": {"r²SCAN+rVV10": 24.6, "PBEsol": 23.7, "LDA": 23.1}, "polarisation_gained_in_each_field_uC_per_cm2": {"r²SCAN+rVV10": [2.09, 2.08], "PBEsol": [2.01, 2.01], "LDA": [1.97, 1.95]}, "energy_stored_in_each_field_J_per_cm3": {"r²SCAN+rVV10": [1.05, 1.04], "PBEsol": [1.0, 1.0], "LDA": [0.98, 0.97]}}, "soft_mode_along_a_b_c_per_cm": {"r²SCAN+rVV10": [251, 73, 307], "PBEsol": [270, 73, 162], "LDA": [285, 136, 367]}, "its_share_of_the_ions'_permittivity": {"r²SCAN+rVV10": [0.1, 0.18, 0.13], "PBEsol": [0.13, 0.13, 0.13], "LDA": [0.11, 0.11, 0.09]}, "the_cell's_lowest_and_highest_optical_vibration_per_cm": {"PBEsol": [73, 845]}, "gap_eV": {"r²SCAN+rVV10": 3.47, "PBEsol": 3.13, "LDA": 3.06, "HSE06": 4.72, "dielectric-dependent hybrid": 5.05}, "dielectric-dependent_hybrid's_share_of_exact_exchange": 0.206, "space_group": {"r²SCAN+rVV10": "P1, whose arrangement is itself polar", "PBEsol": "P1, whose arrangement is itself polar", "LDA": "P1, whose arrangement is itself polar"}, "a_b_c_A": {"r²SCAN+rVV10": [4.884, 4.645, 3.244], "PBEsol": [4.822, 4.738, 3.261], "LDA": [4.837, 4.576, 3.208]}, "angles_deg": {"r²SCAN+rVV10": [81.5, 88.5, 80.1], "PBEsol": [81.1, 88.0, 80.4], "LDA": [81.7, 88.5, 80.0]}, "volume_per_formula_unit_A3": {"r²SCAN+rVV10": 35.85, "PBEsol": 36.28, "LDA": 34.59}, "mean_polar_shift_of_Ti_along_a_b_c_A": {"r²SCAN+rVV10": [0.004, -0.025, 0.054], "PBEsol": [0.016, -0.051, 0.058], "LDA": [0.0, -0.013, 0.052]}, "polarisation_of_the_ions'_shifts_by_formal_charges_uC_per_cm2": {"r²SCAN+rVV10": 20.1, "PBEsol": 22.1, "LDA": 18.5}, "what_explains_them_in_r²SCAN+rVV10": {"by_element": {"Ti": {"mean_bond_A": 1.879, "shortest_bond_A": 1.742, "coordination": 4.5, "largest_shift_A": 1.45, "mean_PBEsol_born_charge_along_a_b_c_e": [4.98, 4.34, 5.23]}, "Sr": {"mean_bond_A": 2.518, "shortest_bond_A": 2.398, "coordination": 6.5, "largest_shift_A": 0.87, "mean_PBEsol_born_charge_along_a_b_c_e": [2.62, 2.78, 2.55]}, "O": {"largest_shift_A": 1.01, "mean_PBEsol_born_charge_along_a_b_c_e": [-2.51, -2.26, -2.61]}}, "framework's_bonds": {"ideal": 42, "lost": 3, "new": 6}, "cations_on_the_sites_beside_each_anion_vacancy": ["Sr Ti Ti", "Ti Ti Ti"], "valence_edge": {"over_the_mean_potential_at_the_oxygen_cores_eV": 122.14, "elements'_shares": {"O": 0.94, "Ti": 0.06}}, "conduction_edge": {"over_the_mean_potential_at_the_oxygen_cores_eV": 125.62, "elements'_shares": {"Ti": 0.93, "O": 0.06}}}, "changes": {"from": "rutile TiO₂, stress-free", "1000 over the mean static permittivity": {"r²SCAN+rVV10": 41.3, "PBEsol": 47.2, "LDA": 43.6, "methods_agree_on_the_sign": "yes"}, "the permittivity between fields of ±1 MV/cm along the most polarisable axis": {"r²SCAN+rVV10": -279.4, "PBEsol": -391.3, "LDA": -248.9, "methods_agree_on_the_sign": "yes"}, "the gap, in eV": {"r²SCAN+rVV10": 1.26, "PBEsol": 1.26, "LDA": 1.22, "HSE06": 1.32, "dielectric-dependent hybrid": 2.05, "methods_agree_on_the_sign": "yes"}}, "second_code": {"method": "PBEsol in Quantum ESPRESSO 7.5, with PseudoDojo's norm-conserving potentials at 100 Ry, on VASP's PBEsol structure and k-points. It has its own optical permittivity, Born charges and forces, with the ions free only along VASP's responses to fields. A negative inverse means that this structure is unstable there.", "1000_over_each_principal_static_permittivity": {"VASP": [35.8, 47.3, 85.2], "Quantum ESPRESSO": [36.0, 47.9, 85.5]}, "mean_optical_permittivity": {"VASP": 4.76, "Quantum ESPRESSO": 4.72}, "its_pressure_less_VASP's_GPa": -0.4}, "r²SCAN+rVV10_structure": {"cell_A": [[5.281, 5.016, 0.409], [4.453, -4.208, -0.311], [-4.935, -0.864, -6.52]], "fractional_positions": {"Ti": "0.2377 0.0132 0.7953; 0.2107 0.5926 0.2467; 0.8786 0.3906 0.7746; 0.3120 0.1200 0.4391; 0.5801 0.1252 0.2389; 0.7909 0.7266 0.4904", "Sr": "0.8764 0.0238 0.9732; 0.4938 0.5750 0.9555", "O": "0.3049 0.1858 0.6678; 0.1214 0.7266 0.6196; 0.4785 0.7772 0.4405; 0.1742 0.3428 0.3241; 0.0842 0.8633 0.2499; 0.2012 0.4822 0.0049; 0.9452 0.0751 0.7148; 0.8416 0.6591 0.7200; 0.5877 0.2328 0.5006; 0.6924 0.4317 0.2941; 0.2840 0.0314 0.0689; 0.5481 0.9998 0.9712; 0.7208 0.8794 0.3032; 0.8157 0.4259 0.9567"}}, "notes_on_the_results": {"doubts": ["From some starts the learned potential relaxed the rutile cell into another structure, which it put about 178 meV per formula unit lower, so that cell is probably only metastable.", "The rutile cell is partly rebuilt, since its framework has 6 bonds that the ideal phase lacks.", "The rutile cell is at the edge of what counts as that phase, since in r²SCAN+rVV10 and the LDA its bonds or its shape have changed by more than the search itself allowed.", "The functionals end in different forms of the rutile cell, whose framework's bonds number 45 in r²SCAN+rVV10, 43 in PBEsol and 46 in the LDA."]}, "run_times": ["a search with the learned potential PET-MAD, 4 runs (22 atoms): 257 to 495 s each on 16 vCPUs (AMD EPYC).", "a search with the learned potential PET-MAD, 4 runs (22 atoms): 279 to 533 s each on 32 vCPUs (AMD EPYC).", "PBEsol permittivity and Born charges by perturbation theory in Quantum ESPRESSO (22 atoms): 5,322 s on 16 vCPUs (AMD EPYC).", "PBEsol forces on displaced atoms in Quantum ESPRESSO, 3 runs (22 atoms): 1,061 to 1,196 s each on 16 vCPUs (AMD EPYC).", "a relaxation with the learned potential PET-MAD, 4 runs (22 atoms): 34 to 56 s each on 8 vCPUs (AMD EPYC, Intel Xeon)."]}